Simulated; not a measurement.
{"formula": "ErMoO4Cl", "space_group": "C2/m", "property": "point defect", "of": {"defect": "O on Cl's site"}, "method": {"name": "HSE06 supercell at one k-point, with the atoms held where r²SCAN left them after a search in PBEsol, and corrected for its size", "program": "VASP 6.6.1, with our DFT code for the band gap and the permittivities, and pydefect 0.10.1 for the correction"}, "notes": ["Charges from +1 to −1 were calculated, in a supercell of 56 atoms whose images lie 9.9 Å apart. There, at one mean-value k-point, away from Γ, VASP relaxed ten defect structures with PBEsol, and then, with r²SCAN, the best at each charge that the defect held. A relaxation stops, often at its first step in the second functional, once it is predicted to gain under 4 meV more in the first or 8 meV in the second, and that gain is counted. One that runs out of steps may have up to 50 meV left. The size correction (after Kumagai and Oba) uses a static permittivity of 8.2 to 10.2 by axis.", "Only the nearest neighbours are listed, so longer bonds may be left out.", "The remaining notes are on the crystal's structure and ground state.", "Er is calculated as trivalent, with its 4f electrons held in the core, so their moment and levels are left out. Its PAW file is pslibrary's, regenerated with an added f projector that was set by agreement with VASP.", "The gap in r²SCAN is usually too narrow, but the 4f levels that are left out, above all Pr's and Tb's, can really lie inside a wide gap, and make the real one narrower still."], "caution": "Some of these results are doubtful; see the notes after them.", "structure": {"cell": {"a": 10.157, "b": 7.162, "c": 6.785, "beta": 107.41}, "sites": [["Er", "4i", 0.2229, 0, 0.1105], ["Mo", "4i", 0.3626, 0, 0.7314], ["O", "4i", 0.2954, 0, 0.4636], ["O", "4i", 0.4569, 0, 0.1989], ["O", "8j", 0.2006, 0.309, 0.1534], ["Cl", "4i", 0.0093, 0, 0.7645]], "relaxed_in": "r²SCAN", "starting_structure": "a calculated one from the Materials Project"}, "values": {"host_band_gap_eV": 3.76, "stable_charges": [1, 0, -1], "transition_levels": [{"charges": "+1/0", "above_valence_band_eV": 1.93, "below_conduction_band_eV": 1.83}, {"charges": "0/-1", "above_valence_band_eV": 1.97, "below_conduction_band_eV": 1.78}]}, "ground_state": {"method": "r²SCAN", "program": "our DFT code", "energy_above_hull_meV_per_atom": 0, "magnetic_order_without_4f_moments": "none"}, "notes_on_the_results": {"notes": ["VASP then ran HSE06 on three of the defect's structures and on the perfect cell, with the atoms held. Those are the states that were stable in r²SCAN or might become so, and the hybrid hasn't tested any other charge. The valence-band top is the perfect cell's highest level, moved by r²SCAN's step from its k-point to the true top, and the gap of 3.8 eV is HSE06's by our DFT code. The 4f electrons of Er are held in the core, so any band edge, level or trapping that they would bring is left out.", "As the Fermi level rises through the gap, the defect's charge goes from +1 to 0, then −1. (+1/0) lies 1.93 eV above the valence-band top and 1.83 eV below the conduction-band bottom. (0/−1) lies 1.97 eV above the valence-band top and 1.78 eV below the conduction-band bottom.", "Counting from the valence-band top, the study from r²SCAN's energies, in the same gap, has (+1/0) at 1.67 eV; (0/−1) at 1.92 eV.", "At a charge of −1, it has 2 Er at 2.02 Å, 1 Cl at 2.92 Å and 5 O at 3.06 to 3.23 Å, where Cl had 2 Er at 2.68 to 2.74 Å, 5 O at 3.02 to 3.23 Å and 1 Cl at 3.26 Å, and lies 0.6 Å off the site. At a charge of 0, with one unpaired electron and 73% of the atoms' spin on one O, it has 2 Er at 2.20 Å, 1 Cl at 2.46 Å and 5 O at 3.00 to 3.32 Å, where Cl had 2 Er at 2.68 to 2.74 Å, 5 O at 3.02 to 3.23 Å and 1 Cl at 3.26 Å, and lies 0.9 Å off the site. At a charge of +1, it has 1 Cl at 1.74 Å, 2 Er at 2.29 Å and 2 O at 2.98 Å, where Cl had 2 Er at 2.68 to 2.74 Å, 5 O at 3.02 to 3.23 Å and 1 Cl at 3.26 Å (of which 3 O are now 3.63 to 3.78 Å away), and lies 1.9 Å off the site.", "At a charge of +1, HSE06 leaves a force of 0.9 eV/Å, net of any in the perfect cell, on an atom, so that state might gain up to some tenths of an eV by relaxing.", "The charge 0 is stable by only 0.02 eV, which is within this method's error, so it may not be stable at all. In such a compound of Mo, HSE06's gap may be too wide as well as too narrow, and the levels' depths err with it."], "on_the_method": {"known_error": "This sort of defect wasn't checked systematically, but donors' levels deeper than 0.1 eV were 0.3 eV from measured ones on average, and anion vacancies' 0.5 eV."}}, "run_times": {"this_property": ["Our DFT code, r²SCAN single point (14 atoms, 48 k-points): 9 s on 4 vCPUs (AMD EPYC).", "Our DFT code, HSE06 single point with band energies (14 atoms, 48 k-points, bands at 5 k-points): 2.3 min on 16 vCPUs (AMD EPYC).", "Our DFT code, r²SCAN single point with band energies (14 atoms, 84 k-points, bands at 4 k-points): 12 s on 4 vCPUs (AMD EPYC).", "Our DFT code, r²SCAN DFPT Γ-point phonons, permittivity and Born charges with their ground state (14 atoms, 48 k-points): 4.8 min on 16 vCPUs (AMD EPYC).", "pydefect, finite-size charge corrections, 11 runs: 2 to 3 s each on 4 vCPUs, summing to 30 s.", "Its runs, timed or not, include those on the perfect crystal, and the semilocal search for the defect's structures."]}}